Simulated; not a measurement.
{"formula": "Ag5CuBr12", "space_group": "P-1", "property": "relaxed structure and formation energy", "method": {"name": "r²SCAN+U+rVV10 (U = 3 eV on Cu)", "program": "dft", "known_error": "On oxides, oxysalts and halides of mono- and divalent Cu in our tests, each left out of the fit of its elements' energies, it missed measured formation enthalpies by 0.02 eV per atom on average. Its competing phases and elements may have used any of our builds. Put on one zero, their energies agreed within 0.13 meV per atom in nine of ten, but about one magnetic run in fifty ended in another state."}, "notes": ["DFT took every step of the relaxation. No distortion of lower symmetry was looked for, except any that an order of spins or orbitals brings, so the crystal may be unstable against one.", "The hull is built from a list of measured and predicted phases of these elements, in the same method. Most of those were relaxed by a learned potential and then loosely by DFT, which in a few left the potential's cell as it was.", "The energies of the metals with a U, and of O₂, F₂ and Cl₂, each have a shift that is fitted to measured formation enthalpies.", "A label such as Ag1 counts that element's sites, in the structure's order.", "The formation energy is relative to fcc Ag, Cu's fitted energy and solid Br₂.", "Our list of phases has no other structure of this formula, so none was compared.", "In our tests on five chlorides and bromides, the gap in r²SCAN with a U was up to 1.5 eV too narrow.", "r²SCAN+U+rVV10 can choose the wrong magnetic order, or give one to a crystal that really has none.", "Where Cu is beyond divalent, the gap and the moments can be false: r²SCAN with a U gave both to LaCuO₃, whose films are paramagnetic metals (Wang et al., arXiv:2504.07369, 2025)."], "caution": "Some of these results are doubtful; see the notes after them.", "structure": {"cell": {"a": 6.63, "b": 6.609, "c": 12.385, "alpha": 98.97, "beta": 94.41, "gamma": 66.91}, "sites": [["Ag", "1a", 0, 0, 0], ["Ag", "2i", 0.3319, 0.8313, 0.5001], ["Ag", "2i", 0.331, 0.3309, -0.0015], ["Cu", "1g", 0, 0.5, 0.5], ["Br", "2i", 0.0339, 0.7379, 0.3784], ["Br", "2i", 0.0491, 0.3275, 0.1297], ["Br", "2i", 0.2739, 0.5734, 0.6234], ["Br", "2i", 0.2868, 0.0048, 0.8685], ["Br", "2i", 0.3804, 0.6584, 0.1283], ["Br", "2i", 0.3654, 0.0955, 0.3734]], "relaxed_in": "r²SCAN+U+rVV10 (U = 3 eV on Cu)", "before_relaxation": {"source": "a calculated one from the Alexandria database", "space_group": "P-1", "cell": {"a": 6.878, "b": 6.888, "c": 13.444, "alpha": 89.2, "beta": 89.57, "gamma": 73.1}, "sites": [["Ag", "1a", 0, 0, 0], ["Ag", "2i", 0.3345, 0.8338, 0.4999], ["Ag", "2i", 0.3346, 0.3319, 0.0004], ["Cu", "1g", 0, 0.5, 0.5], ["Br", "2i", 0.0508, 0.7549, 0.3888], ["Br", "2i", 0.0532, 0.2753, 0.1186], ["Br", "2i", 0.2518, 0.5468, 0.6111], ["Br", "2i", 0.2816, 0.0548, 0.882], ["Br", "2i", 0.3859, 0.6099, 0.1186], ["Br", "2i", 0.3904, 0.1134, 0.3791]]}}, "values": {"formation_energy_eV_per_atom": -0.318, "energy_above_hull_meV_per_atom": 15, "band_gap_eV": 0.24, "density_g_per_cm3": 5.26, "volume_Å3_per_atom": 27.39, "magnetic_order": "antiferromagnetic", "kind_of_order_is_decided_in_this_method": true, "net_moment_μB_per_formula_unit": 0.0, "dimensions_of_bonding": 2, "is_polar": false, "nearest_neighbours_Å": {"Cu–Br": 2.42, "Ag–Br": 2.58}, "neighbours": {"Ag1, Ag2 and Ag3": "6 Br (4 at 2.58 to 2.61 and 2 at 3.16 to 3.19 Å) [AgBr₆ octahedron, uneven bonds, angles 83 to 94°]", "Cu": "6 Br (2 at 2.42, 2 at 2.43 and 2 at 3.11 Å)", "Br1 and Br3": "1 Cu at 2.42 to 2.43 Å and 2 Ag (1 at 2.60 to 2.61 and 1 at 3.17 to 3.19 Å)", "Br2, Br4 and Br5": "3 Ag (2 at 2.58 to 2.61 and 1 at 3.16 to 3.18 Å, the nearest two 90 to 92° apart)", "Br6": "2 Ag at 2.60 Å (91° apart) and 1 Cu at 3.11 Å"}, "shortest_distances_of_other_pairs_Å": {"Ag–Ag": 3.66, "Ag–Cu": 3.66}, "lowest_mixture_of_other_formulas": [{"formula": "Ag3Br4", "space_group": "C2/m", "share_of_atoms": 0.648, "formation_energy_eV_per_atom": -0.397, "structure_is_by_analogy": true}, {"formula": "Br2", "share_of_atoms": 0.185}, {"formula": "CuBr2", "space_group": "C2/m", "share_of_atoms": 0.167, "formation_energy_eV_per_atom": -0.451, "structure_is_from": "the Materials Project"}], "energy_above_that_mixture_meV_per_atom": 15}, "notes_on_the_results": {"notes": ["Through their 6 Br, Ag1 and Ag3 each share edges with 6 Ag. Through its 6 Br, Ag2 shares edges with 3 Ag and 3 Cu. Through its 6 Br, Cu shares edges with 6 Ag.", "The strongest bonds, judged by their lengths, form layers, and the shortest contact between those is Br–Br at 3.69 Å.", "Started from a learned potential's guess instead, DFT relaxes the crystal into another form, which isn't clearly lower.", "In its magnetic order, a distortion shifts atoms by up to 0.02 Å, which is averaged out in the structure that is given.", "Occupations of the d shells' natural orbitals, out of 1 for each spin, with U = 3 eV on Cu: Cu, majority 1.00 × 3, 0.99 × 2 and minority 1.00 × 3, 0.99, 0.56.", "The electrons with a U may settle in several states, and this is the lowest that a search found in this cell.", "Whether the band gap is direct is left open, since the calculated cell, of 36 atoms, is nearly 6 copies of a smaller one, whose bands it folds together."]}, "run_times": {"relaxation_and_ground_state": ["The learned potential PET-MAD, first guess at the structure, which DFT may not use (18 atoms): 14 s on 4 vCPUs (AMD EPYC).", "r²SCAN+U+rVV10 single point, 115 runs: from 11 s (18 atoms, 18 k-points, spin-polarised) to 3.9 min (36 atoms, 32 k-points, spin-polarised, light settings) on 16 vCPUs (Intel Xeon), summing to 93 min.", "r²SCAN+U+rVV10 search for the lowest filling of the orbitals, 3 runs (18 atoms, spin-polarised, light settings): from 53 s to 3.0 min (both of those: 6 k-points) on 4 vCPUs (Intel Xeon), summing to 5.0 min.", "r²SCAN+U+rVV10 search for the lowest filling of the orbitals (36 atoms, 4 k-points, spin-polarised, light settings): 27 s on 16 vCPUs (Intel Xeon).", "r²SCAN+U+rVV10 relaxation, 19 runs (spin-polarised): from 23 s (18 atoms, 32 k-points, 2 steps) to 7.0 min (36 atoms, 96 k-points, 5 steps) on 16 vCPUs (Intel Xeon), summing to 45 min.", "r²SCAN+U+rVV10 single point (36 atoms, 40 k-points, spin-polarised, light settings): 16 min on 16 vCPUs (Intel Xeon).", "r²SCAN+U+rVV10 single point with band energies, 3 runs (36 atoms, 96 k-points, spin-polarised): from 4.8 min (bands at 15 k-points) to 23 min (bands at 119 k-points) on 16 vCPUs (Intel Xeon), summing to 36 min.", "Together these used 51 vCPU-hours."]}}